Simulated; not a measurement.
{"formula": "TiCu4ZnIn2", "space_group": "P4/mmm", "property": "electric field gradients and quadrupole couplings", "method": {"name": "r²SCAN", "program": "dft", "known_error": "In our tests on 74 crystals, none a known magnet or with a U, 83 quadrupole couplings lay typically 10% from the measured ones, but small ones can be far off, and in four salts with nearly degenerate d orbitals Fe's Mössbauer splittings were mostly 1.6 to 3 times too large."}, "notes": ["The gradients are for atoms at rest. Vzz is the tensor's principal value of largest size. A coupling is the size of eQVzz/h, for the isotope's tabulated quadrupole moment Q (Stone, IAEA, INDC(NDS)-0833, 2021). A site's number counts its element's sites in the structure's order.", "Spin–orbit coupling is left out, which can move the gradients at and beside In. In our tests it moved some heavy elements' by next to nothing, and Bi's in Bi₂Se₃ by over half.", "The gradients are those of the magnetic state, whose order, uneven filling of the orbitals or slight distortion can give a site a gradient or an asymmetry that the structure's symmetry forbids. Where it makes a site's atoms differ, the largest is given. An NQR line leaves out the hyperfine field of that order, which would split it."], "caution": "Some of these results are doubtful; see the notes after them.", "values": {"sites": {"Ti": {"Vzz_1e21_V_per_m2": 0.04, "asymmetry": 0.0, "isotope": "49Ti", "quadrupole_coupling_size_MHz": 0.254, "highest_NQR_line_MHz": 0.054}, "Cu": {"Vzz_1e21_V_per_m2": -1.02, "asymmetry": 0.01, "Vzz_axis": "at right angles to c", "isotope": "63Cu", "quadrupole_coupling_size_MHz": 5.42, "highest_NQR_line_MHz": 2.71}, "Zn": {"Vzz_1e21_V_per_m2": 2.25, "asymmetry": 0.0, "isotope": "67Zn", "quadrupole_coupling_size_MHz": 6.63, "highest_NQR_line_MHz": 1.99}, "In1": {"Vzz_1e21_V_per_m2": -6.77, "asymmetry": 0.0, "isotope": "115In", "quadrupole_coupling_size_MHz": 126, "highest_NQR_line_MHz": 21.1}, "In2": {"Vzz_1e21_V_per_m2": 10.7, "asymmetry": 0.0, "isotope": "115In", "quadrupole_coupling_size_MHz": 199, "highest_NQR_line_MHz": 33.1}}}, "structure": {"cell": {"a": 4.2, "c": 6.729}, "sites": [["Ti", "1a", 0, 0, 0], ["Cu", "4i", 0, 0.5, 0.2571], ["Zn", "1d", 0.5, 0.5, 0.5], ["In", "1b", 0, 0, 0.5], ["In", "1c", 0.5, 0.5, 0]], "relaxed_in": "r²SCAN", "starting_structure": "a calculated one from the Open Quantum Materials Database"}, "ground_state": {"method": "r²SCAN", "program": "dft", "energy_above_hull_meV_per_atom": 72, "magnetic_order": "antiferromagnetic"}, "notes_on_the_results": {"notes": ["At Cu, a coarser mesh of k-points changes the gradient by 8%.", "Among the atoms of Cu, Vzz lies along 2 different directions.", "By Löwdin's projections, Cu's d orbitals hold 9.76 electrons, and dxy + dx²−y² − (dxz + dyz)/2 − dz² is +0.01, with z along the axis of Vzz. These counts move charge from anions to cations, so they compare only between sites with like neighbours, and to about 0.03 electron. A positive imbalance makes Vzz more positive, but uneven p orbitals, which aren't counted, often outweigh it.", "At Ti, Zn, In1 and In2, a coarser mesh of k-points may change the gradient by up to a quarter, or by 0.04 × 10²¹ V/m² where it is small.", "The remaining notes are on the crystal's structure and ground state.", "Only some starts reach its moments, and DFT often gives such a metal moments that the real one lacks, so this one's may not be real."]}, "run_times": {"this_property": ["r²SCAN single point with electric field gradients, 2 runs (16 atoms, spin-polarised): 44 s (392 k-points) and 1.7 min (864 k-points) on 16 vCPUs.", "r²SCAN single point (16 atoms, 400 k-points, spin-polarised): 69 s on 16 vCPUs (AMD EPYC).", "Together these used 57 vCPU-minutes."]}}